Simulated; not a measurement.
{"formula": "TlAgCaF6", "space_group": "P4_2nm", "property": "refractive index and optical absorption", "method": {"name": "r²SCAN by independent particles, moved to HSE06's gap, without excitons, local fields, phonons or spin–orbit coupling", "program": "dft", "known_error": "In our tests on 54 crystals with direct gaps over 1.2 eV, it missed the refractive index measured below the gap by 3% on average, while Abbe numbers were about a quarter too high, and absorption near the edge was often only half the measured."}, "notes": ["The onsets share the error of HSE06's gap. In our tests on 80 compounds of Cu or Ag, HSE06 missed the measured gap by 0.35 eV on average, and was usually too narrow.", "In our tests on five halides of Tl or Pb, HSE06's gap with the coupling was 0.4 to 1.0 eV narrower than the measured one.", "The remaining notes are on the crystal's structure and ground state.", "r²SCAN puts Cu's and Ag's filled d levels too high, so such a compound's gap is typically 1 to 2 eV too narrow, and can close."], "caution": "Some of these results are doubtful; see the notes after them.", "values": {"refractive_index_at_long_wavelengths": 1.58, "electronic_permittivity": 2.5, "refractive_index_at_589_nm": 1.62, "birefringence_at_long_wavelengths": 0.013, "birefringence_at_589_nm": 0.004, "abbe_number": 15, "onset_of_direct_absorption_at_1_per_μm_eV": 3.0, "onset_above_band_gap_eV": 0.35, "onset_of_direct_absorption_at_10_per_μm_eV": 3.7, "direct_absorption_at_589_nm_per_μm": 0, "efficiency_of_an_ideal_solar_cell_0.5_μm_thick_by_direct_absorption_percent": 4.3}, "structure": {"cell": {"a": 5.243, "c": 10.767}, "sites": [["Tl", "2a", 0, 0, 0], ["Ag", "2a", 0, 0, 0.3338], ["Ca", "2a", 0, 0, 0.6662], ["F", "4c", 0.181, 0.181, 0.839], ["F", "4c", 0.1987, 0.1987, 0.1491], ["F", "4c", 0.2081, 0.2081, 0.5129]], "relaxed_in": "r²SCAN", "starting_structure": "a calculated one from the Alexandria database"}, "ground_state": {"method": "r²SCAN", "program": "dft", "energy_above_hull_meV_per_atom": 49, "magnetic_order": "none"}, "notes_on_the_results": {"notes": ["Every transition is moved up by 1.43 eV, which makes the least direct gap 2.83 eV, as in HSE06. The band gap in HSE06 is 2.65 eV, and without phonons nothing is absorbed between the two.", "The transition across r²SCAN's least direct gap, at Γ, is weak: its Kane energy 2|p|²/m is 0.01 eV, as a mean over polarisations (0.00 across c and 0.04 along c). That is summed over the 2 transitions within about 0.03 eV of the lowest. No transition at that point up to 3.0 eV higher has a mean Kane energy of 1 eV.", "Some polarisation reaches 1 per μm at 2.99 eV, and at 3.09 eV all of them do, a spread of 0.10 eV. By axis, it is first reached at 2.99 eV across c and 3.09 eV along c.", "Up to 10 eV, the mean ε₂, smoothed by 0.1 eV, has peaks of 1.5 at 3.9 eV, 1.3 at 7.7 eV, 2.1 at 8.7 eV and 1.4 at 9.7 eV.", "Sunlight (AM1.5G) offers 4.5 mA/cm² above the band gap of 2.65 eV, of which a film 500 nm thick on a mirror, with no reflection at its front, absorbs 2.0 by direct transitions. With only the radiative loss of a perfect absorber with that gap, a film's efficiency would be 4.3%. That is as uncertain as the absorption near the edge.", "The shift exceeds the gap that it corrects, so the strength of the absorption near the edge is uncertain. If p, d or f levels of Tl form a band edge, spin–orbit coupling mixes them, which can brighten a weak or forbidden transition, though not one that parity forbids, and can shrink the spread between polarisations.", "Spin–orbit coupling, which is left out, narrows the least direct gap by 0.07 eV, and may move the onsets by as much."]}, "run_times": {"this_property": ["HSE06 single point with band energies (18 atoms, 75 k-points, bands at 5 k-points): 68 s on 16 vCPUs (Intel Xeon).", "r²SCAN single point with independent-particle optics (18 atoms, 64 k-points, 155 bands, k·p interpolation between the k-points): 93 s on 4 vCPUs (Intel Xeon).", "r²SCAN single point with independent-particle optics (18 atoms, 64 k-points, 1 k-point for the optics, 35 empty bands): 38 s on 4 vCPUs (Intel Xeon).", "Together these used 27 vCPU-minutes."]}}